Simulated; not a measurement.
{"formula": "CdAlBiTe", "space_group": "R3m", "property": "second-order optical susceptibility", "method": {"name": "r²SCAN perturbation theory to third order, for the electrons at low frequency with the ions held, on the structure from r²SCAN+rVV10", "program": "The DFT code, with our own scripts for the figures over directions", "known_error": "The error of these figures isn't known, since our tests against measurement counted no such run."}, "notes": ["The response has local fields but no excitons, and keeps r²SCAN's own gap, which is about 0.5 eV on its k-mesh, though a mesh can miss the band edges.", "Where a cation has a lone pair, as Pb, Bi and Sn can, r²SCAN can greatly overstate the polar distortion, as it did in PbTiO₃ and Sn₂P₂S₆.", "The remaining notes are on the crystal's structure and ground state.", "Without spin–orbit coupling, the gap in r²SCAN+rVV10 of a compound of Pb, Bi or Po can be far wider than the real one, as it is in PbTe and Bi₂Te₃.", "With spin–orbit coupling a gap in r²SCAN+rVV10 is usually too narrow, so it needn't be nearer the real one than the gap without."], "caution": "Some of these results are doubtful; see the notes after them.", "values": {"powder_d_pm_per_V": null, "largest_d_with_pump_and_harmonic_polarised_alike_pm_per_V": null}, "structure": {"cell": {"a": 4.522, "c": 22.387}, "sites": [["Cd", "3a", 0, 0, 0], ["Al", "3a", 0, 0, 0.4989], ["Bi", "3a", 0, 0, 0.1271], ["Te", "3a", 0, 0, 0.6175]], "relaxed_in": "r²SCAN+rVV10", "starting_structure": "a calculated one, made by putting other elements into a structure from the Materials Project or the Crystallography Open Database and relaxing it with the learned potential PET-OMat"}, "ground_state": {"method": "r²SCAN+rVV10", "program": "dft", "energy_above_hull_meV_per_atom": 13, "magnetic_order": "none"}, "notes_on_the_results": {"notes": ["This run failed a check, so its figures are only in these notes, as calculated, and aren't given as values. In r²SCAN+rVV10 the least direct gap is only 0.44 eV, which is too small for us to rely on a response of third order.", "d = χ⁽²⁾/2 in pm/V, with x along a and z along c: d₃₃ = +143, d₂₂ = −129, d₃₁ = −109, and symmetry gives the rest.", "Kurtz and Perry's root mean square over orientations, as for a powder, is 139 pm/V. With the pump and its harmonic polarised alike, d reaches 201 pm/V, at θ = 68° from z and φ = −30° from x.", "The electrons' refractive index at low frequency is 3.428 for light polarised across c and 3.290 along it. Miller's ratio, the powder's d over the cube of the mean susceptibility of 10.4, is 0.122 pm/V. The run bounds its own numerical error at 6.67 pm/V in an entry of d.", "Spin–orbit coupling, which this response leaves out, closes the crystal's calculated gap, and if it closes the real one these values don't hold."]}, "run_times": {"this_property": ["r²SCAN DFPT Raman tensors and χ⁽²⁾ with their ground state (4 atoms, 5×5×5 k-mesh, 12×12×12 k-mesh for the field's response in a reduced basis): 8.9 min on 16 vCPUs (AMD EPYC)."]}}